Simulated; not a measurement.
{"formula": "C20H12FeN8Pd", "space_group": "P-1", "property": "band gap", "method": {"name": "HSE06, without phonons or spin–orbit coupling, but for the values that name the coupling", "program": "dft", "known_error": "In our tests on eight compounds of Cr, Fe, Co or Ni without moments, HSE06's gap was always wider than the measured one, by 0.5 to 2.3 eV, about as much as it lay above plain r²SCAN's."}, "notes": ["If this gap lies between the filled and the empty d levels of Fe, HSE06 may overstate it, since in pyrite it sets such levels over 1 eV farther apart than GW does (Zhang and Jiang, 2021, Front. Chem. 9, 747972).", "Coordinates of k are in the reciprocal axes of the conventional cell."], "structure": {"cell": {"a": 7.04, "b": 7.081, "c": 9.925, "alpha": 72.32, "beta": 74.01, "gamma": 89.84}, "sites": [["Fe", "1a", 0, 0, 0], ["Pd", "1e", 0.5, 0.5, 0], ["C", "2i", 0.0746, 0.6148, 0.7114], ["C", "2i", 0.0611, 0.2381, 0.4896], ["C", "2i", 0.086, 0.3198, 0.3375], ["C", "2i", 0.1284, 0.7802, 0.4085], ["C", "2i", 0.1398, 0.8604, 0.258], ["C", "2i", 0.2171, 0.172, 0.5513], ["C", "2i", 0.2635, 0.6322, 0.6097], ["C", "2i", 0.2926, 0.7155, 0.4601], ["C", "2i", 0.3072, 0.7011, 0.9725], ["C", "2i", 0.3213, 0.3073, 0.9737], ["N", "2i", 0.0172, 0.0917, 0.7893], ["N", "2i", 0.1892, 0.8155, 0.9712], ["N", "2i", 0.1995, 0.1064, 0.6927], ["N", "2i", 0.2049, 0.1936, 0.9716], ["H", "2i", 0.0568, 0.5495, 0.8285], ["H", "2i", 0.232, 0.3323, 0.2598], ["H", "2i", 0.2808, 0.8824, 0.1738], ["H", "2i", 0.3655, 0.1752, 0.4794], ["H", "2i", 0.3865, 0.5778, 0.6524], ["H", "2i", 0.4381, 0.7327, 0.3809]], "relaxed_in": "r²SCAN+rVV10", "starting_structure": "a measured one from the Crystallography Open Database"}, "values": {"band_gap_eV": 2.88, "gap_type": "direct", "valence_top_at": "zone-boundary point k = (0, 0, 0.5)", "conduction_bottom_at": "zone-boundary point k = (0, 0, 0.5)", "least_direct_gap_eV": 2.88, "band_gap_with_spin_orbit_eV": 2.87}, "ground_state": {"method": "r²SCAN+rVV10", "program": "dft", "energy_above_hull_meV_per_atom": 264, "band_gap_eV": 1.67, "magnetic_order": "none"}, "notes_on_the_results": {"notes": ["The gap with spin–orbit coupling is HSE06's, less the 0.01 eV that the coupling takes from the gap in r²SCAN on this structure."]}, "run_times": {"this_property": ["HSE06 single point with band energies (42 atoms, 30 k-points, bands at 6 k-points): 73 s on 32 vCPUs (Intel Xeon).", "r²SCAN single point, 2 runs (42 atoms): 8 s (30 k-points) and 22 s (120 k-points) on 16 vCPUs (AMD EPYC).", "r²SCAN single point with band energies, 3 runs (42 atoms, 30 k-points): from 10 s (bands at 15 k-points) to 23 s (bands at 106 k-points) on 16 vCPUs (AMD EPYC), summing to 47 s.", "r²SCAN+SOC single point with band energies (42 atoms, 30 k-points, with a search for the band edges over many further k-points): 48 s on 16 vCPUs (AMD EPYC).", "Together these used 72 vCPU-minutes.", "Of these, the runs added for a study of the band edges with spin–orbit coupling (methods run: r²SCAN, r²SCAN+SOC) used 33 vCPU-minutes.", "A calculation may also rest on runs that weren't added for it."]}}